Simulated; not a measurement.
{"formula": "CuPdO2", "space_group": "Pmna", "property": "Bader charges", "method": {"name": "r²SCAN+U (U = 3 eV on Cu), with Bader's analysis of the density", "program": "our DFT code", "known_error": "In our tests on over 100 crystals, our DFT code's and VASP's mean charges of an element differed by 0.01 e in the median, and by about 0.3 e at most, in perchlorates, where our DFT code's match a calculation with all the electrons."}, "notes": ["A Bader charge is not an oxidation state: in a salt it's usually smaller, and in an alloy it also counts how the atoms share the space.", "Our own script averages the atoms' charges, and gives any maximum of the density on a bond between two like atoms of a non-metal or metalloid to those atoms.", "The remaining notes are on the crystal's structure and ground state.", "In our tests on ten oxides and oxychlorides of divalent Cu, the gap in r²SCAN with a U missed measured ones by 0.4 eV on average, and was from 1.0 too narrow to 0.4 too wide.", "r²SCAN+U can choose the wrong magnetic order, or give one to a crystal that really has none.", "Where Cu is beyond divalent, the gap and the moments can be false: r²SCAN with a U gave both to LaCuO₃, whose films are paramagnetic metals (Wang et al., arXiv:2504.07369, 2025)."], "values": {"mean_charges_e": {"Cu": 1.13, "Pd": 0.87, "O": -1.0}, "mean_basin_volumes_Å3": {"Cu": 10.2, "Pd": 15.6, "O": 10.3}}, "structure": {"cell": {"a": 5.258, "b": 4.183, "c": 4.219}, "sites": [["Cu", "2a", 0, 0, 0], ["Pd", "2c", 0.5, 0.5, 0], ["O", "4g", 0.25, 0.2359, 0.25]], "relaxed_in": "r²SCAN+U (U = 3 eV on Cu)", "starting_structure": "a calculated one from the Materials Project"}, "ground_state": {"method": "r²SCAN+U", "program": "our DFT code", "energy_above_hull_meV_per_atom": 0, "magnetic_order": "antiferromagnetic"}, "run_times": {"this_property": ["Our DFT code, r²SCAN+U single point with Bader charges (16 atoms, 210 k-points, spin-polarised): 19 s on 16 vCPUs (AMD EPYC)."]}}